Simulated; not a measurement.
{"formula": "Sc3Cu4Si4", "space_group": "Immm", "property": "Raman spectrum", "method": {"name": "harmonic modes at Γ, from force constants by perturbation theory in r²SCAN", "program": "The DFT code, with our own scripts for the modes and their symmetries", "known_error": "In our tests on 8 metals, half of 23 measured Raman lines were met within 2.1%, but three were 13 to 15% off."}, "notes": ["Only a few kinds of bond are examined in naming a mode's motion, so it may also stretch others.", "The lines' areas aren't calculated.", "The k-points can move a metal's low modes far: in our tests a denser mesh raised one by half in one metal, and made a large imaginary one real in another."], "caution": "Some of these results are doubtful; see the notes after them.", "values": {"lines_allowed_by_symmetry": 15, "strongest_line_cm-1": null, "strongest_line_percent_of_area": null, "strongest_line_efficiency_1e-9_per_cm_per_sr": null, "total_efficiency_1e-9_per_cm_per_sr": null, "lines": [{"frequency_cm-1": 55, "symmetry": "B3g", "kinetic_energy_and_motion": "Cu 73%"}, {"frequency_cm-1": 112, "symmetry": "B2g", "kinetic_energy_and_motion": "Cu 89%"}, {"frequency_cm-1": 149, "symmetry": "B1g", "kinetic_energy_and_motion": "Cu 100%"}, {"frequency_cm-1": 150, "symmetry": "Ag", "kinetic_energy_and_motion": "Cu 96%"}, {"frequency_cm-1": 160, "symmetry": "B3g", "kinetic_energy_and_motion": "Cu 87%"}, {"frequency_cm-1": 193, "symmetry": "B3g", "kinetic_energy_and_motion": "Sc 74%, Cu 23%"}, {"frequency_cm-1": 207, "symmetry": "Ag", "kinetic_energy_and_motion": "Cu 57%, Si 25%, Sc 18%"}, {"frequency_cm-1": 240, "symmetry": "B2g", "kinetic_energy_and_motion": "Sc 95%"}, {"frequency_cm-1": 255, "symmetry": "Ag", "kinetic_energy_and_motion": "Sc 59%, Cu 35%"}, {"frequency_cm-1": 267, "symmetry": "B1g", "kinetic_energy_and_motion": "Si 100%"}, {"frequency_cm-1": 318, "symmetry": "B3g", "kinetic_energy_and_motion": "Si 90%; stretches Cu–Si"}, {"frequency_cm-1": 322, "symmetry": "Ag", "kinetic_energy_and_motion": "Si 70%, Sc 19%; stretches Cu–Si"}, {"frequency_cm-1": 365, "symmetry": "B3g", "kinetic_energy_and_motion": "Si 89%; stretches Cu–Si"}, {"frequency_cm-1": 382, "symmetry": "B2g", "kinetic_energy_and_motion": "Si 85%; stretches Cu–Si"}, {"frequency_cm-1": 414, "symmetry": "Ag", "kinetic_energy_and_motion": "Si 97%; stretches Si–Si"}], "optical_modes_by_where_symmetry_allows_them": {"Raman": "5Ag + 2B1g + 3B2g + 5B3g", "infrared": "5B1u + 5B2u + 4B3u", "neither Raman nor infrared": "Au"}}, "structure": {"cell": {"a": 3.941, "b": 6.388, "c": 13.025}, "sites": [["Sc", "2a", 0, 0, 0], ["Sc", "4j", 0.5, 0, 0.3735], ["Cu", "8l", 0, 0.3059, 0.3283], ["Si", "4h", 0, 0.1871, 0.5], ["Si", "4i", 0, 0, 0.2167]], "relaxed_in": "r²SCAN", "starting_structure": "a calculated one from the Materials Project"}, "ground_state": {"method": "r²SCAN", "program": "dft", "energy_above_hull_meV_per_atom": 0, "magnetic_order": "none"}, "notes_on_the_results": {"notes": ["In r²SCAN the crystal has no gap, so any laser would be in resonance.", "A separate calculation of its harmonic spectrum, by frozen waves, found no imaginary mode at its own wavevectors."]}, "run_times": {"this_property": ["r²SCAN DFPT Γ-point phonons with their ground state (11 atoms, 512 k-points): 25 min on 16 vCPUs (AMD EPYC)."]}}